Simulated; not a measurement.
{"material": "amorphous SiO₂/largely crystalline HfO₂ with an oxide layer of 75% Sn and 25% Ce", "family": "dipole layers between amorphous silica and largely crystalline hafnia", "design": {"dopant": "Sn", "codopant": "Ce", "share": 25}, "added_cations_1e14_per_cm2": {"Ce": 1.81, "Sn": 5.44}, "method": "Learned potentials made this structure. NEP89 quenched the two films, and PET-MAD relaxed them, and then, with every mass set to 25 u, melted the middle of the stack at 5000 K, held it at 3200 K for 4.5 ps, cooled it to 1400 K in 9 ps and then to 100 K, and relaxed it. r²SCAN at 500 eV (PAW, Γ point, dipole correction) then relaxed it for up to 12 steps, towards 0.12 eV/Å. Atoms tagged 0 stayed where the potentials put them, and those tagged 2 moved as one body. The undoped stacks' and crystalline oxides' values were calculated beforehand in the DFT code, with the same PAW files. A threshold shift is the vacuum step of a blank, which is the same stack with a layer of HfO₂, less this stack's.", "check_against_measurements": "This method missed its check: for six elements, differences between mean shifts were 0.32 V off, where 0.25 was allowed and predicting no change gives 0.44. That supports a large change's direction, and not its size. The other quantities are unchecked. No measured shift was compared for Ce. No measured shift was compared for Sn.", "limits": "There is no silicon channel, gate metal or fixed charge, and the layer was put at the interface by hand. The potentials have no explicit long-range electrostatics. PET-MAD's energies favour large dipoles more than r²SCAN's do, so it probably exaggerates differences between layers. The slab's free faces can set its gap. The melt's height is fixed by an assumed volume for each oxide, which the added thickness mostly repeats.", "note": "This is one small glass. Its step scatters from glass to glass by 0.6 to 1.2 V, depending on the layer, so only the mean of many is a prediction. A state's shares are as the DFT code divides it among the atoms, and another division would give other shares.", "zero_of_the_shifts": "The blank only adds HfO₂ to HfO₂, which should shift nothing, yet its vacuum step lies 0.26 ± 0.05 V from that of the stack with no layer, for an unknown cause. So the zero of these shifts is unsure by about that much, and those from the blank were mostly more negative than the measured ones. This layer's mean shift is negative from the blank and positive from the stack with no layer, so the calculation doesn't show which way it moves a threshold.", "threshold_shift_of_all_cells_V": {"mean": -0.17, "standard_error": 0.061, "cells": 120, "mean_from_the_stack_with_no_layer": 0.108}, "r2SCAN": {"vacuum_step_hafnia_less_silica_eV": -2.105, "slab_gap_eV": 0.335, "highest_filled_state_shares": {"Si": 0.09, "O": 0.91, "Hf": 0.0, "Sn": 0.0, "Ce": 0.0}, "lowest_empty_state_shares": {"Si": 0.0, "O": 0.03, "Hf": 0.0, "Sn": 0.0, "Ce": 0.96}, "threshold_shift_V": 0.322, "largest_force_left_eV_per_angstrom": 1.15, "dopants": {"Ce": {"effective_coordination_number": 4.36, "oxygen_bond_angstrom": 2.176, "share_of_its_oxygens_on_Si": 0.22, "share_of_its_oxygens_on_Hf": 0.44}, "Sn": {"effective_coordination_number": 5.0, "oxygen_bond_angstrom": 2.036, "share_of_its_oxygens_on_Si": 0.5, "share_of_its_oxygens_on_Hf": 0.33}}, "Si_O_Si_bridges": 40, "oxygens_on_one_Si": 15, "O_O_bonds": 0}, "structure_from_the_learned_potentials": {"cell_angstrom": [10.5, 10.5, 30.0], "elements": "Si Si Si O O Si O Si O O O O O Si O Si O Si O O O Si O O Si O O O O O Si Si Si O Si Si O Si O O O O Si O Si O O O O O Si Si O O O Si Si O O O Si O O Si O O O O O O O O O O Hf O Hf Hf Hf O O Hf O O O O O O Hf Hf O Hf Hf O O Hf Hf O O Hf Hf Hf O O O Hf O Hf O Hf Hf O O O O O Hf O O Hf O O O O O O O O O O Hf O O O O O Hf O O Hf O O O Hf O Sn O Sn O O O O O O O O Sn O O O Ce O Ce O Sn Sn Sn O", "tags": "011111111000010101011101111100100011001111100111110000000001000010010111211122221121122112212122121221212111221211121122111121211211222121222221111111111111111111111111", "positions_angstrom": [[6.223, 4.49, 6.848], [7.364, 5.918, 11.478], [5.468, 4.401, 9.703], [10.244, 3.1, 10.483], [2.598, 6.282, 11.128], [2.992, 7.666, 11.862], [9.566, 6.22, 18.805], [6.039, 1.793, 11.359], [0.126, 9.626, 11.568], [4.187, 0.811, 6.197], [7.568, 8.087, 6.299], [6.368, 3.982, 8.375], [7.666, 4.291, 6.1], [1.707, 5.932, 15.903], [9.73, 7.758, 7.78], [1.06, 2.414, 11.194], [4.166, 2.169, 8.391], [6.321, 4.898, 16.288], [9.373, 4.705, 8.034], [5.616, 3.225, 10.777], [2.754, 8.978, 18.688], [6.055, 8.244, 12.45], [4.89, 8.663, 6.652], [7.921, 4.541, 12.087], [2.067, 8.485, 14.645], [6.91, 6.891, 12.698], [1.294, 9.908, 14.543], [6.359, 1.935, 12.936], [3.679, 10.112, 8.49], [10.27, 10.38, 7.507], [7.579, 0.985, 9.081], [9.988, 9.17, 8.521], [6.169, 7.696, 7.108], [6.127, 0.39, 8.672], [7.499, 8.267, 9.878], [2.467, 4.908, 10.273], [9.416, 6.224, 5.75], [9.2, 7.764, 6.245], [6.106, 5.675, 10.463], [1.109, 5.015, 9.384], [6.088, 9.25, 13.696], [0.697, 2.007, 12.816], [1.379, 9.836, 10.535], [8.571, 9.499, 9.198], [10.389, 3.931, 9.046], [6.694, 8.956, 11.101], [8.487, 1.797, 8.177], [8.278, 6.96, 10.492], [10.052, 8.814, 18.696], [9.358, 3.763, 14.456], [9.216, 4.729, 6.404], [3.746, 9.859, 6.87], [6.428, 7.874, 8.731], [5.076, 3.48, 6.242], [2.205, 9.547, 6.33], [0.645, 10.102, 6.174], [0.906, 2.618, 6.505], [0.977, 9.071, 9.141], [0.717, 1.18, 5.702], [3.876, 4.736, 9.457], [3.995, 2.358, 6.771], [5.842, 6.102, 6.809], [2.51, 2.918, 6.379], [4.596, 0.791, 9.153], [4.761, 0.886, 10.78], [0.59, 2.769, 8.125], [10.373, 3.712, 5.828], [2.676, 9.04, 11.043], [10.183, 8.895, 5.479], [3.241, 6.047, 16.404], [3.513, 8.623, 15.291], [2.103, 7.745, 13.211], [9.772, 4.716, 22.699], [7.682, 1.888, 18.462], [8.126, 4.829, 19.335], [6.28, 0.12, 19.374], [1.023, 0.581, 22.992], [6.272, 8.49, 24.089], [2.768, 3.243, 24.091], [6.272, 9.964, 22.7], [2.722, 3.644, 18.451], [9.786, 2.212, 20.378], [6.271, 1.991, 22.506], [1.064, 0.839, 20.91], [5.403, 9.298, 17.12], [4.52, 1.946, 24.464], [1.022, 1.952, 24.464], [4.445, 0.949, 20.82], [6.354, 1.922, 20.342], [9.771, 3.245, 24.091], [2.773, 9.966, 22.705], [9.792, 7.5, 20.403], [6.268, 3.242, 24.091], [9.727, 3.584, 18.713], [1.022, 7.2, 24.465], [9.775, 8.494, 24.093], [4.449, 10.259, 18.651], [2.772, 1.994, 22.506], [6.308, 4.414, 14.77], [4.521, 0.58, 22.991], [4.519, 5.828, 22.984], [8.242, 10.26, 18.938], [6.275, 7.24, 22.502], [4.466, 6.063, 20.9], [8.017, 1.947, 24.462], [1.12, 10.078, 19.312], [8.244, 9.745, 17.012], [2.873, 2.268, 20.345], [8.023, 7.197, 24.458], [1.021, 5.833, 22.988], [6.162, 7.341, 20.339], [1.018, 4.394, 24.518], [4.751, 3.318, 20.044], [7.96, 3.348, 20.66], [2.536, 6.054, 19.165], [4.52, 4.388, 24.512], [0.896, 4.886, 19.064], [0.631, 5.96, 20.809], [9.778, 1.996, 22.507], [2.772, 8.492, 24.091], [4.696, 8.739, 20.546], [10.023, 0.842, 18.894], [7.486, 2.01, 15.484], [8.191, 0.797, 20.881], [8.02, 4.389, 24.513], [8.088, 6.158, 20.91], [9.774, 9.966, 22.704], [5.053, 4.192, 17.129], [2.598, 2.519, 15.209], [6.271, 4.713, 22.699], [3.011, 7.652, 20.327], [1.131, 8.569, 20.679], [4.523, 7.195, 24.458], [2.77, 7.243, 22.504], [9.782, 7.246, 22.505], [8.754, 0.218, 13.926], [8.02, 5.828, 22.986], [0.703, 5.404, 17.044], [2.768, 4.716, 22.702], [8.021, 0.578, 22.991], [4.524, 9.636, 24.516], [8.02, 9.638, 24.517], [1.024, 9.642, 24.521], [4.325, 5.069, 18.987], [1.55, 0.984, 10.529], [4.538, 7.584, 16.664], [7.437, 1.278, 10.672], [0.009, 0.082, 13.254], [6.204, 6.512, 16.351], [1.081, 3.335, 20.447], [4.759, 1.297, 17.352], [4.684, 7.151, 18.644], [0.049, 2.188, 16.325], [2.627, 0.983, 18.829], [1.133, 7.489, 15.608], [2.233, 3.542, 11.202], [0.747, 3.208, 14.756], [4.55, 7.74, 12.176], [7.74, 4.505, 17.111], [1.514, 5.023, 14.582], [9.332, 7.629, 16.726], [7.845, 8.48, 19.962], [7.109, 10.262, 15.228], [6.332, 5.539, 19.179], [3.568, 2.705, 16.859], [8.736, 2.67, 16.93], [7.577, 3.341, 13.728], [8.564, 8.041, 15.099]]}, "structure_after_r2SCAN": {"cell_angstrom": [10.5, 10.5, 30.0], "elements": "Si Si Si O O Si O Si O O O O O Si O Si O Si O O O Si O O Si O O O O O Si Si Si O Si Si O Si O O O O Si O Si O O O O O Si Si O O O Si Si O O O Si O O Si O O O O O O O O O O Hf O Hf Hf Hf O O Hf O O O O O O Hf Hf O Hf Hf O O Hf Hf O O Hf Hf Hf O O O Hf O Hf O Hf Hf O O O O O Hf O O Hf O O O O O O O O O O Hf O O O O O Hf O O Hf O O O Hf O Sn O Sn O O O O O O O O Sn O O O Ce O Ce O Sn Sn Sn O", "tags": "011111111000010101011101111100100011001111100111110000000001000010010111211122221121122112212122121221212111221211121122111121211211222121222221111111111111111111111111", "positions_angstrom": [[6.223, 4.49, 6.848], [7.458, 5.941, 11.342], [5.441, 4.46, 9.665], [10.268, 3.102, 10.466], [2.601, 6.372, 11.038], [3.061, 7.753, 11.736], [10.025, 6.606, 17.926], [5.89, 1.858, 11.332], [0.174, 9.766, 11.556], [4.187, 0.811, 6.197], [7.568, 8.087, 6.299], [6.368, 3.982, 8.375], [7.666, 4.291, 6.1], [2.012, 6.04, 15.102], [9.73, 7.758, 7.78], [1.132, 2.439, 11.1], [4.166, 2.169, 8.391], [6.615, 5.209, 15.596], [9.373, 4.705, 8.034], [5.487, 3.295, 10.77], [3.078, 9.379, 17.96], [6.122, 8.222, 12.399], [4.89, 8.663, 6.652], [8.158, 4.547, 11.758], [2.03, 8.779, 14.451], [7.044, 6.897, 12.603], [1.061, 10.07, 14.489], [6.161, 2.012, 12.915], [3.679, 10.112, 8.49], [10.27, 10.38, 7.507], [7.571, 1.012, 9.1], [9.988, 9.17, 8.521], [6.169, 7.696, 7.108], [6.127, 0.39, 8.672], [7.519, 8.302, 9.836], [2.47, 4.977, 10.211], [9.416, 6.224, 5.75], [9.2, 7.764, 6.245], [6.135, 5.699, 10.428], [1.098, 5.039, 9.348], [6.105, 9.19, 13.691], [0.755, 2.059, 12.691], [1.409, 9.9, 10.497], [8.571, 9.499, 9.198], [10.389, 3.931, 9.046], [6.74, 8.989, 11.083], [8.46, 1.846, 8.201], [8.334, 6.996, 10.383], [10.342, 9.26, 17.8], [9.522, 4.078, 14.336], [9.216, 4.729, 6.404], [3.746, 9.859, 6.87], [6.428, 7.874, 8.731], [5.076, 3.48, 6.242], [2.205, 9.547, 6.33], [0.645, 10.102, 6.174], [0.906, 2.618, 6.505], [0.977, 9.071, 9.141], [0.717, 1.18, 5.702], [3.874, 4.831, 9.374], [3.995, 2.358, 6.771], [5.842, 6.102, 6.809], [2.51, 2.918, 6.379], [4.596, 0.791, 9.153], [4.682, 0.894, 10.772], [0.59, 2.769, 8.125], [10.373, 3.712, 5.828], [2.754, 9.128, 10.935], [10.183, 8.895, 5.479], [3.582, 6.374, 15.348], [3.415, 9.219, 15.138], [2.193, 7.955, 13.086], [10.121, 5.16, 21.904], [8.062, 2.308, 17.807], [8.49, 5.283, 18.534], [6.605, 0.55, 18.594], [1.372, 1.025, 22.197], [6.62, 8.934, 23.294], [3.116, 3.687, 23.297], [6.62, 10.408, 21.905], [3.136, 3.987, 17.862], [10.068, 2.647, 19.609], [6.62, 2.435, 21.712], [1.508, 1.244, 20.088], [5.734, 9.581, 16.464], [4.868, 2.39, 23.67], [1.37, 2.396, 23.67], [4.744, 1.32, 20.006], [6.715, 2.364, 19.569], [10.12, 3.689, 23.297], [3.122, 10.41, 21.911], [10.156, 7.896, 19.556], [6.617, 3.686, 23.296], [10.068, 3.98, 17.946], [1.37, 7.644, 23.67], [10.123, 8.938, 23.298], [4.756, 10.612, 17.984], [3.121, 2.438, 21.711], [6.612, 4.58, 14.149], [4.87, 1.024, 22.196], [4.868, 6.272, 22.19], [8.554, 10.704, 18.166], [6.623, 7.684, 21.708], [4.771, 6.511, 20.12], [8.366, 2.391, 23.668], [1.442, 10.51, 18.465], [8.364, 10.195, 16.222], [3.189, 2.65, 19.597], [8.371, 7.641, 23.663], [1.37, 6.277, 22.194], [6.497, 7.779, 19.56], [1.366, 4.838, 23.723], [5.146, 3.713, 19.349], [8.304, 3.813, 19.888], [2.87, 6.458, 18.275], [4.869, 4.832, 23.718], [1.291, 5.221, 18.288], [1.068, 6.442, 20.015], [10.126, 2.44, 21.713], [3.121, 8.936, 23.296], [5.0, 9.133, 19.704], [10.339, 1.251, 18.182], [7.587, 2.394, 15.203], [8.528, 1.206, 20.12], [8.368, 4.833, 23.719], [8.497, 6.603, 20.101], [10.123, 10.41, 21.91], [5.342, 4.556, 16.479], [2.9, 2.861, 14.668], [6.619, 5.157, 21.904], [3.272, 8.017, 19.52], [1.402, 9.026, 19.846], [4.872, 7.639, 23.663], [3.119, 7.687, 21.71], [10.131, 7.69, 21.711], [8.515, 1.146, 13.338], [8.369, 6.272, 22.192], [1.335, 5.039, 16.212], [3.117, 5.16, 21.908], [8.37, 1.022, 22.197], [4.872, 10.08, 23.721], [8.369, 10.082, 23.722], [1.372, 10.086, 23.727], [4.692, 5.456, 18.292], [1.63, 1.035, 10.412], [4.839, 7.884, 15.835], [7.32, 1.41, 10.667], [-0.316, 0.207, 13.209], [6.533, 6.839, 15.567], [1.382, 3.748, 19.711], [5.138, 1.496, 16.395], [4.988, 7.51, 17.818], [0.278, 2.127, 15.657], [3.011, 1.43, 17.942], [1.22, 7.555, 15.311], [2.276, 3.598, 11.122], [1.01, 3.43, 14.305], [4.62, 7.712, 12.102], [8.002, 4.888, 16.482], [1.663, 5.242, 13.735], [9.426, 8.346, 15.814], [8.176, 8.879, 19.112], [6.553, 10.999, 14.882], [6.681, 5.995, 18.472], [3.913, 2.996, 16.268], [9.125, 3.091, 16.242], [7.877, 3.29, 13.319], [9.226, 8.99, 14.034]]}, "run_times": ["melt and quench of 2 cells with the learned potential PET-MAD, 64 runs (168 atoms): 2,030 to 7,468 s each on 4 vCPUs (AMD EPYC, Intel Xeon).", "r²SCAN relaxation, 128 runs (168 atoms): 374 to 7,427 s each on 16 vCPUs (AMD EPYC, Intel Xeon).", "HSE06 single point, 3 runs (168 atoms): 549 to 1,929 s each on 16 vCPUs (AMD EPYC, Intel Xeon)."]}